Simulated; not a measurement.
{"formula": "Li2ZrN2", "space_group": "P-3m1", "property": "phonon spectrum", "method": {"name": "harmonic phonons by finite displacements in r²SCAN", "program": "The DFT code for the forces and phonopy 4.13 for the interpolation, with our own scripts for the force constants and sums", "known_error": "In our tests of r²SCAN on insulators without moments, the highest optical frequency at Γ, without any longitudinal shift, was typically 1.3% from the measured one (91 crystals) and the entropy at 298 K 1.2% (62), with nine in ten within about 6 and 4%, but one soft polar mode was 30% too low."}, "notes": ["The force constants are from frozen waves at 13 distinct wavevectors, on a superlattice that is at least 13 Å across.", "The LO–TO splitting is from Born charges and ε∞ found by perturbation theory with r²SCAN.", "The optical frequencies at Γ are without the shift of the longitudinal modes.", "The sums over the modes are given whether or not the crystal survives to each temperature, and leave out anharmonicity and thermal expansion.", "An instability between the calculated wavevectors could be missed, as could a weak one to a uniform strain.", "The Debye temperature is that of a Debye spectrum with the same mean frequency, and can lie far from the usual one, which rests on the sound waves.", "The dispersion's lines are in the reciprocal axes of the conventional cell, and run from Γ up to the wave that doubles the primitive cell. A point with * is interpolated, which is least sure for the lowest branches, and can make a real mode imaginary. At ζ = 0 the longitudinal modes have their shift for that direction.", "The remaining notes are on the crystal's structure and ground state.", "The gap in r²SCAN is typically 20 to 30% too narrow, by our tests."], "structure": {"cell": {"a": 3.279, "c": 5.428}, "sites": [["Li", "2d", "1/3", "2/3", 0.3842], ["Zr", "1a", 0, 0, 0], ["N", "2d", "1/3", "2/3", 0.777]], "relaxed_in": "r²SCAN", "starting_structure": "a calculated one from the Materials Project"}, "values": {"has_imaginary_modes": false, "highest_frequency_cm-1": 702, "optical_frequencies_at_gamma_cm-1": [200, 200, 420, 420, 434, 441, 441, 516, 528, 531, 531, 639], "highest_longitudinal_frequency_at_gamma_cm-1": 693, "frequencies_at_zone_boundary_cm-1": {"A": [89, 89, 147, 271, 271, 312, 312, 449, 507, 507, 509, 509, 552, 632, 702], "L": [118, 122, 295, 326, 364, 398, 408, 412, 449, 470, 528, 553, 569, 620, 632], "M": [119, 139, 267, 326, 389, 398, 410, 454, 481, 483, 515, 530, 570, 574, 654]}, "dispersion_cm-1": {"(ζ, 0, 0)": {"ζ = 0": [0, 0, 0, 200, 322, 420, 420, 434, 441, 516, 528, 531, 531, 639, 682], "ζ = 1/8*": [74, 81, 134, 218, 321, 398, 420, 441, 445, 489, 526, 530, 559, 630, 681], "ζ = 1/4": [122, 130, 228, 259, 336, 378, 423, 430, 438, 500, 523, 532, 574, 605, 675], "ζ = 3/8*": [134, 135, 262, 304, 378, 386, 404, 447, 453, 502, 518, 532, 575, 580, 664], "ζ = 1/2": [119, 139, 267, 326, 389, 398, 410, 454, 481, 483, 515, 530, 570, 574, 654]}, "(ζ, ζ, 0)": {"ζ = 0": [0, 0, 0, 200, 322, 420, 420, 434, 441, 516, 528, 531, 531, 639, 682], "ζ = 1/6*": [118, 162, 243, 293, 341, 373, 404, 449, 452, 504, 517, 531, 575, 595, 667], "ζ = 1/4": [106, 205, 262, 343, 379, 380, 417, 473, 480, 498, 502, 544, 571, 572, 643], "ζ = 1/3*": [87, 247, 247, 356, 384, 384, 450, 472, 472, 503, 503, 557, 570, 570, 627], "ζ = 1/2": [119, 139, 267, 326, 389, 398, 410, 454, 481, 483, 515, 530, 570, 574, 654]}, "(0, 0, ζ)": {"ζ = 0": [0, 0, 0, 200, 200, 420, 420, 441, 441, 505, 528, 531, 531, 639, 693], "ζ = 1/8*": [37, 37, 53, 206, 206, 399, 399, 457, 457, 493, 529, 529, 535, 638, 694], "ζ = 1/4": [66, 66, 100, 223, 223, 368, 368, 474, 477, 477, 525, 525, 544, 635, 698], "ζ = 3/8*": [83, 83, 135, 250, 250, 335, 335, 456, 494, 494, 518, 518, 550, 633, 701], "ζ = 1/2": [89, 89, 147, 271, 271, 312, 312, 449, 507, 507, 509, 509, 552, 632, 702]}}, "density_of_states": {"bin_width_cm-1": 40, "percent_of_modes": [0, 0, 4, 7, 2, 2, 5, 3, 7, 11, 10, 10, 8, 13, 7, 5, 5, 1]}, "mean_frequency_cm-1": 416, "mean_frequency_by_element_cm-1": {"Li": 464, "Zr": 202, "N": 475}, "debye_temperature_of_the_mean_frequency_K": 798, "widest_gap_cm-1": 0, "zero_point_energy_meV_per_atom": 77.4, "vibrational_free_energy_meV_per_atom": {"50 K": 77, "100 K": 77, "200 K": 71, "298 K": 60, "600 K": -9, "1000 K": -154}, "vibrational_entropy_J_per_K_mol_atoms": {"50 K": 0.5, "100 K": 2.3, "200 K": 8.1, "298 K": 14.2, "600 K": 28.6, "1000 K": 40.7}, "isochoric_heat_capacity_J_per_K_mol_atoms": {"50 K": 1.3, "100 K": 4.6, "200 K": 12.7, "298 K": 17.7, "600 K": 22.8, "1000 K": 24.1}, "isochoric_specific_heat_at_298_K_J_per_g_K": 0.666, "mean_on_site_force_constant_N_per_m": {"Li": 93, "Zr": 288, "N": 196}, "rms_displacement_along_one_axis_at_298_K_Å": {"Li": 0.093, "Zr": 0.061, "N": 0.064}, "rms_displacement_along_one_axis_at_0_K_Å": {"Li": 0.076, "Zr": 0.034, "N": 0.052}, "rms_displacement_by_axis_at_298_K_Å": {"Li": {"c": 0.087, "perpendicular to c": 0.096}, "Zr": {"c": 0.072, "perpendicular to c": 0.055}, "N": {"c": 0.065, "perpendicular to c": 0.064}}}, "ground_state": {"method": "r²SCAN", "program": "dft", "energy_above_hull_meV_per_atom": 0, "magnetic_order": "none"}, "notes_on_the_results": {"notes": ["The zone's boundary is listed only where a wave doubles the cell. The softest mode there has 93% of its kinetic energy on Zr, and moves the atoms mostly perpendicular to c. Zr moves furthest.", "The spectrum has no gap wider than 6 cm⁻¹."]}, "run_times": {"this_property": ["r²SCAN single point, 22 runs: from 7 s (5 atoms, 576 k-points) to 22 s (10 atoms, 288 k-points) on 4 vCPUs (AMD EPYC), summing to 5.8 min.", "r²SCAN single point, 44 runs (20 atoms, 144 k-points): 9 to 14 s each on 16 vCPUs (AMD EPYC), summing to 7.7 min.", "r²SCAN DFPT permittivity and Born charges with their ground state (5 atoms, 320 k-points, further k-points of its own for the field's response): 20 s on 4 vCPUs (AMD EPYC).", "phonopy, phonon spectrum and thermal properties from given force constants (5 atoms): 2 s on 4 vCPUs (AMD EPYC).", "phonopy, phonon density of states from given force constants (5 atoms): 2 s on 4 vCPUs (AMD EPYC).", "phonopy, phonon dispersion from given force constants (5 atoms): 1 s on 4 vCPUs (AMD EPYC).", "Together these used 2.5 vCPU-hours."]}}